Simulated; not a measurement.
{"formula": "Ni15Zn4Sn", "space_group": "P4/mmm", "property": "magnetocrystalline anisotropy and orbital moments", "method": {"name": "r²SCAN with spin–orbit coupling, in the projected form, by second variation, summed by tetrahedra, without the spins' canting", "program": "dft", "known_error": "On 20 ferromagnetic metals in our tests, given their measured structures and orders, it had the measured easy direction for 16 and the anisotropy constant within a factor of two for 10, but another order can reverse its sign. r²SCAN has no unique form for spins that can tilt. On 60 random magnets with small cells, in the DFT code but with smearing, older PAW data and coarser k-meshes, the spin–orbit part in its multicollinear form, which we trust less, differed from the projected form's by a median of 21%, and had the other sign for 6."}, "notes": ["These values belong to the calculated collinear order, which may well not be the real one, and another order would have others.", "The anisotropy field is 2K/M, the magnetic hardness is √(K/μ₀M²), and the bound on the energy product is for a coercivity as large as that field.", "The anisotropy is for 0 K, and includes the dipolar energy. We haven't tested the orbital moments against measurements.", "An element's sites are numbered as they come in the structure.", "The remaining notes are on the crystal's structure and ground state.", "r²SCAN can give a metal moments that are too large, or that the real one lacks, and can choose the wrong order."], "caution": "The crystal's structure or ground state is in some doubt; see the notes after the results.", "structure": {"cell": {"a": 3.585, "c": 17.642}, "sites": [["Ni", "1a", 0, 0, 0], ["Ni", "2e", 0, 0.5, 0.5], ["Ni", "2g", 0, 0, 0.2055], ["Ni", "2g", 0, 0, 0.402], ["Ni", "4i", 0, 0.5, 0.1081], ["Ni", "4i", 0, 0.5, 0.304], ["Zn", "2h", 0.5, 0.5, 0.2064], ["Zn", "2h", 0.5, 0.5, 0.402], ["Sn", "1c", 0.5, 0.5, 0]], "relaxed_in": "r²SCAN", "starting_structure": "a calculated one from the Alexandria database"}, "values": {"anisotropy_constant_MJ_per_m3": 0.3, "anisotropy_energy_meV_per_magnetic_atom": 0.03, "easy_axis": "c", "direction_is_clear_of_the_k_point_error": true, "anisotropy_field_T": 2.3, "magnetic_hardness_parameter": 1.87, "bound_on_the_energy_product_kJ_per_m3": 21, "spin_magnetisation_T": 0.33, "orbital_moments_μB": {"spins along c": {"Ni1": 0.008, "Ni2": 0.032, "Ni3": 0.046, "Ni4": 0.049, "Ni5": 0.024, "Ni6": 0.032}, "spins along a": {"Ni1": 0.012, "Ni2": 0.036, "Ni3": 0.038, "Ni4": 0.036, "Ni5": 0.025, "Ni6": 0.035}}}, "ground_state": {"method": "r²SCAN", "program": "dft", "energy_above_hull_meV_per_atom": 26, "magnetic_order": "ferromagnetic", "kind_of_order_is_decided_in_this_method": false}, "notes_on_the_results": {"notes": ["Spin–orbit coupling is added to the collinear state by second variation. In r²SCAN the spin moments within atomic spheres are Ni1 0.18, Ni2 0.54, Ni3 0.58, Ni4 0.55, Ni5 0.39, Ni6 0.53 μB.", "The easy axis is c. Spins at right angles to it, along a, cost 0.0299 meV per magnetic atom more, so K = 0.296 MJ/m³, to within about 0.049 from the k-points and how they are summed.", "In meV per magnetic atom, the energy along a less that along c is made of +0.0203 from spin–orbit coupling in second variation with smearing, +0.0098 from removing the smearing and −0.0002 from the dipolar fields between the atoms (without a sample's shape). Half the change in each element's spin–orbit energy is Ni +0.0193, Zn +0.0004, Sn +0.0002. That splits what two elements cause together equally between them, and would add up to the first part if second order were exact.", "Orbital moments are means over a site's atoms, projected on orthogonalised (Löwdin) atomic orbitals, in second variation, and positive where parallel to the atom's spin.", "The dipolar part is summed over the spin density of the run without spin–orbit coupling. It leaves out each atom's field on itself, taking an atom to be all the points that lie nearest to it. With touching spheres as the atoms, it would be −0.0001 meV per magnetic atom, in place of −0.0002.", "In its projected form, r²SCAN sees the spin density only along the direction that is being tested, so a tilt of the spins away from that direction has no exchange field. Symmetry lets the spins cant when they lie along some of these directions. The projected form leaves out the energy of that canting, which can exceed the whole anisotropy, and reverse its sign.", "The finest k-mesh has 2,904 points. The directions' energies are summed on it by tetrahedra, which have no smearing but converge more slowly with the k-mesh. The density, the spin and orbital moments and the elements' shares have a Gaussian smearing of 0.1 eV. The PAW data and the cutoff, of 528 eV, are the defaults of the DFT code.", "The remaining notes are on the crystal's structure and ground state.", "The magnetic order is undecided, since the lowest states are too close to rank with confidence."]}, "run_times": {"this_property": ["r²SCAN single point (20 atoms, 363 k-points, spin-polarised): 50 s on 8 vCPUs (Intel Xeon).", "NumPy and SciPy, dipolar sum over the spin density: 10 s on 8 vCPUs (Intel Xeon).", "r²SCAN single point with force-theorem magnetic anisotropy, continued from the converged state (20 atoms, 363 k-points, 2,904-point k-mesh for the non-self-consistent bands, spin-polarised): 9.0 min on 8 vCPUs (Intel Xeon).", "Together these used 80 vCPU-minutes."]}}